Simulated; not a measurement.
{"formula": "BaCaB12", "space_group": "Fm-3m", "property": "relaxed structure and formation energy", "method": {"name": "r²SCAN", "program": "dft", "known_error": "On alloys and other crystals with few anions or none in our tests, it missed measured formation enthalpies by 0.05 eV per atom and volumes by 1.5% on average. Its competing phases and elements may have used any of our builds. Put on one zero, their energies agreed within 0.13 meV per atom in nine of ten, but about one magnetic run in fifty ended in another state."}, "notes": ["A learned potential took the relaxation's first steps, and DFT finished it. No distortion of lower symmetry was looked for, except any that an order of spins or orbitals brings, so the crystal may be unstable against one.", "The hull is built from a list of measured and predicted phases of these elements, in the same method. Most of those were relaxed by a learned potential and then loosely by DFT, which in a few left the potential's cell as it was.", "The formation energy is relative to bcc Ba, fcc Ca and α-rhombohedral B.", "Our list of phases has no other structure of this formula, so none was compared."], "caution": "Some of these results are doubtful; see the notes after them.", "values": {"formation_energy_eV_per_atom": -0.481, "energy_above_hull_meV_per_atom": 9, "cohesive_energy_eV_per_atom": 6.08, "band_gap_eV": 0.0, "states_at_fermi_level_per_eV_per_atom": 0.011, "unenhanced_sommerfeld_coefficient_mJ_per_K2_per_mol_of_atoms": 0.03, "density_g_per_cm3": 3.43, "volume_Å3_per_atom": 10.63, "magnetic_order": "none", "dimensions_of_bonding": 3, "is_polar": false, "nearest_neighbours_Å": {"B–B": 1.71, "Ba–B": 3.1, "Ca–B": 3.1}, "neighbours": {"Ba": "24 B at 3.10 Å", "Ca": "24 B at 3.10 Å", "B": "5 B (1 at 1.71 and 4 at 1.76 Å), 2 Ba at 3.10 Å and 2 Ca at 3.10 Å"}, "lowest_mixture_of_other_formulas": [{"formula": "CaB6", "space_group": "Pm-3m", "share_of_atoms": 0.5, "formation_energy_eV_per_atom": -0.477, "structure_is_from": "the Materials Project"}, {"formula": "BaB6", "space_group": "Pm-3m", "share_of_atoms": 0.5, "formation_energy_eV_per_atom": -0.503, "structure_is_from": "the Materials Project"}], "energy_above_that_mixture_meV_per_atom": 9}, "structure": {"cell": {"a": 8.412}, "sites": [["Ba", "4a", 0, 0, 0], ["Ca", "4b", 0.5, 0.5, 0.5], ["B", "48g", 0.1019, 0.25, 0.25]], "relaxed_in": "r²SCAN", "before_relaxation": {"source": "a calculated one from the Alexandria database", "space_group": "Fm-3m", "cell": {"a": 8.432}, "sites": [["Ba", "4a", 0, 0, 0], ["Ca", "4b", 0.5, 0.5, 0.5], ["B", "48g", 0.1016, 0.25, 0.25]]}}, "notes_on_the_results": {"notes": ["The states at the Fermi level are averaged over about 0.1 eV. The mesh of k-points doesn't resolve so few, so they and the Sommerfeld coefficient are only rough.", "The relaxed crystal is itself among the listed phases, one from Alexandria.", "No moments survive from a start with parallel spins.", "Any gap is under 0.05 eV, as the valence and conduction bands touch or nearly do. They are at most 0.01 eV apart.", "Its bands, in r²SCAN, touch or overlap only slightly, and that functional can close a real gap."]}, "run_times": {"relaxation_and_ground_state": ["The learned potential PET-MAD, first guess at the structure, which DFT may not use (14 atoms): 16 s on 4 vCPUs (AMD EPYC).", "r²SCAN single point, 4 runs (14 atoms): from 8 s (4×4×4 k-mesh, spin-polarised) to 9 s (6×6×6 k-mesh, light settings) on 4 vCPUs (AMD EPYC), summing to 33 s.", "r²SCAN relaxation (14 atoms, 7×7×7 k-mesh, 5 steps): 6 s on 16 vCPUs (AMD EPYC).", "r²SCAN single point with band energies, 3 runs (14 atoms, 7×7×7 k-mesh): from 7 s (bands at 6 k-points) to 12 s (bands at 69 k-points) on 4 vCPUs (AMD EPYC), summing to 27 s.", "r²SCAN single point with band energies (14 atoms, 7×7×7 k-mesh, bands at 179 k-points): 8 s on 16 vCPUs (AMD EPYC).", "Together these used 8.8 vCPU-minutes."]}}